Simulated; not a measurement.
{"formula": "Ag2SnTeS2", "space_group": "Imm2", "property": "point defect", "of": {"defect": "N on S's site"}, "method": {"name": "DD-RSH-CAM supercell at one k-point, with the atoms held where r²SCAN+rVV10 left them after a search in PBEsol, and corrected for its size", "program": "VASP 6.6.1, with our DFT code for the band gap and the permittivities, and pydefect 0.10.1 for the correction", "known_error": "Four deep acceptors' levels were 0.4 to 1.2 eV deeper than measured."}, "notes": ["Those differ slightly, which adds to the error of any difference between the runs, and can by itself fail a check.", "Charges from +1 to −1 were calculated, in a supercell of 48 atoms whose images lie 10.5 Å apart. There, at one mean-value k-point, away from Γ, VASP relaxed eleven defect structures with PBEsol, and then, with r²SCAN+rVV10, the best at each charge that the defect held. A relaxation stops, often at its first step in the second functional, once it is predicted to gain under 4 meV more in the first or 8 meV in the second, and that gain is counted. One that runs out of steps may have up to 50 meV left. The size correction (after Kumagai and Oba) uses a static permittivity of 10.4 to 12.3 by axis, from our DFT code's perturbation theory with r²SCAN. That functional gives this crystal a direct gap of only 0.37 eV, so the permittivity is a rough one, from a coarse k-mesh that avoids the points of high symmetry.", "VASP then ran DD-RSH-CAM on three of the defect's structures and on the perfect cell, with the atoms held. Those are the states that were stable in r²SCAN or might become so, and the hybrid hasn't tested any other charge. The valence-band top is the perfect cell's highest level, moved by r²SCAN's step from its k-point to the true top, and the gap of 1.2 eV is DD-RSH-CAM's by our DFT code. These values leave out spin–orbit coupling, which hardly changes the ground state's gap. DD-RSH-CAM's share of exact exchange falls from 100% at short range to 11% at long range, which is the inverse of the crystal's electronic permittivity, and is half way between at 0.4 Å.", "Each charge's spin was chosen at a k-point that splits degenerate levels, and in PBEsol unless another came close there, so a higher one may be the true one. Only the nearest neighbours are listed, so longer bonds may be left out.", "The remaining notes are on the crystal's structure and ground state.", "r²SCAN+rVV10 puts Cu's and Ag's filled d levels too high, so such a compound's gap is typically 0.6 to 1.1 eV too narrow, and can close."], "caution": "Some of these results are doubtful; see the notes after them.", "structure": {"cell": {"a": 4.295, "b": 12.346, "c": 6.053}, "sites": [["Ag", "4d", 0, 0.3155, 0], ["Sn", "2a", 0, 0, 0.0825], ["Te", "2b", 0, 0.5, 0.284], ["S", "4d", 0, 0.1661, 0.286]], "relaxed_in": "r²SCAN+rVV10", "starting_structure": "a calculated one, made by putting other elements into a structure from the Materials Project or the Crystallography Open Database and relaxing it with the learned potential PET-OMat"}, "values": {"host_band_gap_eV": 1.23}, "ground_state": {"method": "r²SCAN+rVV10", "program": "our DFT code", "energy_above_hull_meV_per_atom": 67, "magnetic_order": "none"}, "notes_on_the_results": {"notes": ["As the Fermi level rises through the gap, the defect's charge goes from +1 to 0, then −1. (+1/0) lies 0.42 eV above the valence-band top and 0.80 eV below the conduction-band bottom. (0/−1) lies 0.69 eV above the valence-band top and 0.54 eV below the conduction-band bottom.", "Counting from the valence-band top, the study from r²SCAN+rVV10's energies, in HSE06's gap of 0.9 eV, has (0/−1) at 0.54 eV. That puts (0/−1) 0.40 eV below HSE06's conduction-band bottom.", "At a charge of −1, it has 1 Sn at 1.98 Å and 3 Ag at 2.18 Å, where S had 1 Sn at 2.39 Å and 3 Ag at 2.52 Å. At a charge of 0, with one unpaired electron and 49% of the atoms' spin on one N, it has 1 Sn at 2.01 Å and 3 Ag at 2.17 Å, where S had 1 Sn at 2.39 Å and 3 Ag at 2.52 Å, and lies 0.3 Å off the site. At a charge of +1, with two unpaired electrons and 70% of the atoms' spin on one N and one S, it has 1 S at 1.60 Å, 1 Sn at 2.20 Å and 2 Ag at 2.48 Å, where S had 1 Sn at 2.39 Å and 3 Ag at 2.52 Å (of which 1 Ag is now 4.34 Å away), and lies 1.6 Å off the site, and one Sn atom has moved 1.5 Å off its site.", "At a charge of +1, DD-RSH-CAM leaves a force of 1.8 eV/Å, net of any in the perfect cell, on an atom, so that state might gain up to some tenths of an eV by relaxing."]}, "run_times": {"this_property": ["Our DFT code, r²SCAN DFPT permittivity and Born charges with their ground state (6 atoms, 243 k-points, further k-points of its own for the field's response): 52 s on 16 vCPUs (AMD EPYC).", "Our DFT code, RPA@r²SCAN dielectric matrix at one q-point with its ground state (6 atoms, 9 k-points, 669 empty bands, 150 eV screening cutoff): 21 s on 16 vCPUs (AMD EPYC).", "Our DFT code, DD-RSH-CAM single point (6 atoms, 135 k-points): 72 s on 16 vCPUs (AMD EPYC).", "Our DFT code, DD-RSH-CAM's screened stand-in single point with band energies (6 atoms, 135 k-points, bands at 4 k-points): 1.7 min on 16 vCPUs (AMD EPYC).", "Our DFT code, r²SCAN single point, 2 runs (6 atoms): 9 s (72 k-points) and 19 s (243 k-points) on 4 vCPUs.", "Our DFT code, r²SCAN single point with band energies, 5 runs (6 atoms, 135 k-points): from 8 s (bands at 8 k-points) to 14 s (bands at 5 k-points) on 4 vCPUs, summing to 51 s.", "Our DFT code, HSE06 single point with band energies (6 atoms, 135 k-points, bands at 4 k-points): 50 s on 16 vCPUs (AMD EPYC).", "Our DFT code, HSE06 single point (6 atoms, 135 k-points): 38 s on 16 vCPUs (AMD EPYC).", "Our DFT code, r²SCAN DFPT permittivity and Born charges with their ground state (6 atoms, 48 k-points): 2.9 min on 4 vCPUs (Intel Xeon 6975P-C).", "Our DFT code, r²SCAN DFPT Γ-point phonons with their ground state (6 atoms, 48 k-points): 12 min on 4 vCPUs (Intel Xeon Platinum 8488C).", "pydefect, finite-size charge corrections, 17 runs: 2 to 5 s each on 4 vCPUs, summing to 42 s.", "Its runs, timed or not, include those on the perfect crystal, and the semilocal search for the defect's structures."]}}